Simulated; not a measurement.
{"formula": "RbI", "space_group": "Fm-3m", "property": "the optical frequencies, with the atoms that move in each", "method": {"name": "lattice dynamics at Γ, starting from the crystal as relaxed in B3LYP", "program": "our DFT code", "run_in": "B3LYP", "as_run": ["Our DFT code calculated the vibrations at Γ by perturbation theory in B3LYP, for the relaxed crystal."], "in_general": "The harmonic frequencies at the zone centre of the primitive cell are calculated in the ground state's own method and magnetic order, for a metal or an insulator. They leave out the longitudinal shift, anharmonicity and the rest of the zone, so they can't show that a crystal is stable. Against 15 or more crystals' measurements, r²SCAN's and HSE06's highest frequency was typically 2 or 3% off, more if soft. Our DFT code gives the force constants, or VASP the forces on displaced atoms, from which our own scripts take them. The scripts impose the crystal's symmetry and the acoustic sum rule, and find the modes."}, "notes": ["Our DFT code calculated the vibrations at Γ by perturbation theory in B3LYP, for the relaxed crystal."], "structure": {"cell": {"a": 7.574}, "sites": [["Rb", "4a", 0, 0, 0], ["I", "4b", 0.5, 0.5, 0.5]], "relaxed_in": "B3LYP", "starting_structure": "a measured one from the Crystallography Open Database"}, "values": {"lowest_optical_vibration_at_Γ_in_cm⁻¹": 62, "highest_vibration_at_Γ_without_the_longitudinal_shift_in_cm⁻¹": 62}, "notes_on_the_results": {"notes": ["Optical vibrations at Γ in cm⁻¹: 62 (×3). Its kinetic energy is 60% Rb and 40% I. In a polar crystal these are the transverse frequencies.", "Each element's frequency in cm⁻¹, if one of its atoms moved in every primitive cell, all in step, with the other atoms held, as a root mean square over sites and directions: Rb 48 and I 39. The root mean square of all the frequencies at Γ, with the three acoustic ones as zero, is 44 cm⁻¹."]}, "run_times": {"this_calculation": ["Our DFT code, B3LYP DFPT Γ-point phonons with their ground state (2 atoms, 5×5×5 k-mesh): 34 s on 16 vCPUs (Intel Xeon)."]}}